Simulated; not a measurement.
{"formula": "Mn3Pd4Ge", "space_group": "I4/mmm", "property": "magnetic ground state among collinear orders", "method": {"name": "r²SCAN", "program": "dft", "known_error": "On metals of V to Ni other than oxides and halides in our tests, it told rightly whether a magnet has a net moment or is an antiferromagnet in 82 of 96, made strong magnets' net moments 14% too large on average, and gave moments to 13 of 22 that have no magnetic order. Its competing phases and elements may have used any of our builds. Put on one zero, their energies agreed within 0.13 meV per atom in nine of ten, but about one magnetic run in fifty ended in another state."}, "notes": ["The moments are spins alone, and a site's is that within a sphere whose radius is about 0.4 of its atom's shortest bond.", "A label such as Mn1 counts that element's sites, in the structure's order.", "Moments that are too large can reverse the polarisation's sign, as they do in iron.", "In our tests r²SCAN made most magnetic metals' net moments too large, a few by over half. A weak moment can be several times too large, and even a large one may not be real.", "r²SCAN's large moments on Mn made several metals' volumes over 5% too large in our tests."], "caution": "Some of these results are doubtful; see the notes after them.", "structure": {"cell": {"a": 4.041, "c": 14.493}, "sites": [["Mn", "2a", 0, 0, 0], ["Mn", "4e", 0, 0, 0.25], ["Pd", "8g", 0, 0.5, 0.123], ["Ge", "2b", 0, 0, 0.5]], "relaxed_in": "r²SCAN", "starting_structure": "a calculated one from the Alexandria database"}, "values": {"magnetic_order": "ferrimagnetic", "kind_of_order_is_decided_in_this_method": false, "net_moment_μB_per_formula_unit": 4.58, "magnetisation_T": 0.45, "site_moments_μB": {"Mn1": 4.14, "Mn2": [4.16, -4.11], "Pd": [0.11, 0.05], "Ge": -0.05}, "spin_polarisation_at_fermi_level_percent": -20, "list_of_orders": [{"order": "the ground state's order (spins opposed in all of the Mn2–Mn2 pairs at 2.89 Å, half of the Mn1–Mn2 pairs at 3.57 Å and none of the Mn1–Mn1 pairs at 4.09 Å)", "energy_meV_per_magnetic_atom": -75}, {"order": "spins opposed in all of the Mn2–Mn2 pairs at 2.89 Å, all of the Mn1–Mn2 pairs at 3.57 Å and none of the Mn1–Mn1 pairs at 4.09 Å", "energy_meV_per_magnetic_atom": -71}, {"order": "spins opposed in half of the Mn2–Mn2 pairs at 2.89 Å, none of the Mn1–Mn2 pairs at 3.57 Å and all of the Mn1–Mn1 pairs at 4.09 Å", "energy_meV_per_magnetic_atom": -28}, {"order": "parallel spins", "energy_meV_per_magnetic_atom": 0}]}, "ground_state": {"method": "r²SCAN", "program": "dft", "energy_above_hull_meV_per_atom": 37}, "notes_on_the_results": {"notes": ["By their coarse meshes of k-points, the list's energies can be several meV off.", "The polarisation is averaged over about 0.1 eV, and is negative since it favours the minority spin.", "The magnetic order is undecided, since most of the net moment is that of Mn spins, alone or in chains or layers, on which the other spins' couplings largely cancel, and no order was obtained that differs only in that these alternate. The values are for the one that ends lowest. Spins are opposed in all of the Mn2–Mn2 pairs at 2.86 Å and in half of the Mn1–Mn2 pairs at 3.62 Å.", "This is the lowest state found from nine collinear starts. The list's distances and energies, per Mn, are from rougher runs with fewer k-points, on the structure relaxed from parallel spins. With the two compared states relaxed and with the full k-points, this state lies 81 meV per Mn below parallel spins. The list leaves out further states, from −26 up.", "In its magnetic order, a distortion shifts atoms by up to 0.03 Å, which is averaged out in the structure that is given."]}}